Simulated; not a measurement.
{"step": "CH3CNHCH2* → CH3CNHCH* + H*", "face": "Ru(0001)", "about": "Part of a network of reactions for the thermal atomic layer deposition of Ru on itself. The slab was cut from the crystal at rev-vdW-DF2's lattice (a = 2.711, c = 4.276 Å), and is 6.4 Å thick, with its lowest 50% of atoms held. In rev-vdW-DF2's tests of this slab with Cl, CO and an adatom, a finer k-mesh than the energies' moved an energy of adsorption by up to 0.01 eV (0.5%), a wider cell (where the site was the same) by 0.01 eV (0.6%), and more held layers by 0.07 eV (3.3%), where the percentages are of those energies' mean size.", "method": "Plane-wave PAW DFT in our DFT code. rev-vdW-DF2 made the structures and vibrations, from starts that learned potentials proposed, and r²SCAN+rVV10, optB88-vdW and RPBE are single points on those structures. optB88-vdW is close kin to rev-vdW-DF2, so their agreement shows little, and RPBE has no dispersion, so it binds large fragments too weakly. A star marks what is adsorbed. Each fragment is alone in its cell on a clean face, where a film that grows is crowded and rough. Energies are electronic, with no zero-point energy unless they say so. The slab is Ru64, with its lowest 32 atoms held, in a cell of 1.02 nm² by 22.5 Å, with a dipole correction. Its k-mesh is 2×2 shifted for structures and 3×3 shifted for energies, which are extrapolated from a Gaussian smearing of 0.2 eV. Each energy had a search for lower electronic states. rev-vdW-DF2's also tested for a magnet, and the other methods have spin only where it found one. Wavenumbers are with the slab held still, so by the reduced mass the stretch of a bond to one of its atoms is too low, by up to about half where that atom is much the lighter. Reactants and products are each at their lowest found, and apart, from runs that aren't among those timed here. Atoms count as bonded within 1.22 times the sum of their covalent radii plus 0.1 Å, and hollows of different stacking aren't told apart.", "search": "The learned potential PET-MAD began 18 scans and 40 guesses with the bonds half made, and refined the lowest, which it also tried at 24 other places. Another learned potential climbed from 32 copies of the lowest tops. DFT tried 3 of the lowest paths, and a lower one may exist. Moves between sites and conformers are taken to be faster than the step. One calculator jumped between all these structures, which is the likely cause of any warning on its trajectory's energy.", "known_errors": ["Against 15 barriers of small molecules on Ru, Rh, Ir and NiAl, derived from measurements (three are those of functionals that match molecular beams, one of them RPBE), the mean absolute error was 0.41 eV (46% of the mean size) in rev-vdW-DF2, 0.50 (55%) in r²SCAN+rVV10, 0.35 (39%) in optB88-vdW and 0.16 (18%) in RPBE. On average rev-vdW-DF2 put the 7 from the gas 0.56 eV (77%) too low, the 5 splittings on the surface 0.29 eV (31%) too low and the 3 recombinations 0.28 eV (22%) too high. In rev-vdW-DF2, 29 differences between them of over 0.2 eV (0.87 on average) were 58% off, and 86% had the right sign. So rev-vdW-DF2 missed our pass mark (0.2 eV and 25%, with differences under 50% off and 85% right in sign). RPBE met it. Trends between faces are barely tested. No measured case had a halogen, a precursor or a large ligand, or was on Mo or a silicide.", "A random 162 steps were searched again on PET-MAD alone, about three times as hard and from another seed. In rev-vdW-DF2 its top was over 0.1 eV lower (about 14% of a typical barrier) in 24, and that much higher in 11. Only 10 of the lower ones were converged saddles that lead to the products, and those were at most 0.5 eV lower.", "As a test of the program alone, VASP made r²SCAN+rVV10 single points on the same structures for 1099 steps of smaller fragments without spin. Its barriers differed from our DFT code's by a mean 0.004 eV (0.6% of their mean size), and by at most 0.03."], "outcome": "The top is a saddle that was converged on DFT's forces, with a negative curvature along its mode. DFT relaxations from its two sides gave the structures before and after it. Those could stop at 0.05 eV/Å, so either may be a shelf and no true minimum.", "top_above_the_reactants_eV": {"rev-vdW-DF2": 0.41, "r²SCAN+rVV10": 0.46, "optB88-vdW": 0.38, "RPBE": 0.24, "range": "0.22 eV, 59% of their mean size (0.08 eV without RPBE)"}, "reaction_energy_eV": {"rev-vdW-DF2": -0.2, "r²SCAN+rVV10": -0.17, "optB88-vdW": -0.22, "RPBE": -0.37, "range": "0.20 eV, 83% of their mean size (0.05 eV without RPBE)", "signs": "agree"}, "rates": {"about": "By transition-state theory, at kT/h over the highest in free energy of the top and the two sides, with no tunnelling, diffusion or count of equivalent paths. Where two fragments meet, a constant is per site, and is to be multiplied by both coverages. The adsorbate's atoms vibrate harmonically on a rigid slab, with imaginary modes and those under 50 cm⁻¹ raised to that, which understates the entropy of what is loosely bound.", "°C": [200, 300, 400], "forward": {"rev-vdW-DF2_zero_point_change_to_the_top_eV": -0.12, "rev-vdW-DF2_prefactor_over_the_top_at_300_°C_per_s": "3.6e+13", "log10_rate_constant_per_s": {"rev-vdW-DF2": [10.4, 11.1, 11.5], "r²SCAN+rVV10": [9.9, 10.6, 11.1], "optB88-vdW": [10.7, 11.3, 11.7], "RPBE": [12.2, 12.5, 12.8], "range": [2.3, 1.9, 1.7], "range_without_RPBE": [0.8, 0.7, 0.6]}}, "backward": {"rev-vdW-DF2_zero_point_change_to_the_top_eV": 0.0, "rev-vdW-DF2_prefactor_over_the_top_at_300_°C_per_s": "9.0e+12", "log10_rate_constant_per_s": {"rev-vdW-DF2": [6.4, 7.6, 8.4], "r²SCAN+rVV10": [6.2, 7.4, 8.3], "optB88-vdW": [6.5, 7.6, 8.5], "RPBE": [6.5, 7.6, 8.5], "range": [0.3, 0.2, 0.2], "range_without_RPBE": [0.3, 0.2, 0.2]}}}, "in_rev-vdW-DF2": {"apart": {"CH3CNHCH2*": "C to 1 Ru; N to 1 Ru; C to 3 Ru", "CH3CNHCH*": "C to 2 Ru; C to 1 Ru", "H*": "H to 3 Ru"}, "along_the_path": {"before": {"eV_against_the_top_on_the_structures_mesh": -0.23, "parting_C1–H2_Å": 1.17, "bonded": "C to 2 Ru; H to 1 Ru; C to 1 Ru"}, "top": {"eV_against_the_top_on_the_structures_mesh": 0.0, "parting_C1–H2_Å": 1.57, "bonded": "C to 2 Ru; H to 1 Ru; C to 1 Ru"}, "after": {"eV_against_the_top_on_the_structures_mesh": -0.63, "parting_C1–H2_Å": 2.88, "bonded": "C to 2 Ru; H to 3 Ru; C to 1 Ru"}}, "at_the_top": {"bonds_to_the_slab_Å": {"C1–Ru(s)": [2.15, 2.18], "H2–Ru(s)": [1.67], "C6–Ru(s)": [2.0]}, "own_bonds_Å": {"C1–N4": 1.43, "N4–C6": 1.33, "C6–C7": 1.5}, "bader_charge_e": -0.29, "bader_charges_e": {"C1": 0.07, "N4": -1.14, "C6": 0.36, "C7": 0.01}, "work_function_eV": {"clean": 5.3, "with_it": 4.14}, "d_band_centre_of_the_bonded_atoms_when_clean_eV": -1.46, "largest_move_of_a_slab_atom_Å": 0.09, "wavenumbers_cm-1": "812i 76 97 128 196 248 308 389 413 521 529 628 647 919 947 974 1036 1093 1237 1313 1339 1393 1420 1472 1830 2896 2959 2967 2977 3331", "structure_Å": "C1 0.00 0.00 1.78; H2 -1.56 -0.18 1.72; H3 0.10 -0.89 2.42; N4 0.10 1.17 2.60; H5 0.17 1.04 3.61; C6 0.04 2.39 2.08; C7 0.07 3.52 3.07; H8 -0.84 4.13 2.96; H9 0.92 4.19 2.86; H10 0.14 3.16 4.11; Ru(s) -1.37 0.08 0.08; Ru(s) 1.30 0.07 0.07; Ru(s) -0.01 2.49 0.08"}}, "run_times": ["a search for a fragment's poses with the learned potential PET-MAD (74 atoms): 207 s on 16 vCPUs (AMD EPYC).", "a search for a step's saddles with the learned potential PET-MAD (74 atoms): 419 s on 16 vCPUs (AMD EPYC).", "rev-vdW-DF2 search for a saddle and its ends in our DFT code, with the learned potential PET-MAD choosing the steps (74 atoms): 791 s on 16 vCPUs (AMD EPYC).", "rev-vdW-DF2 relaxation of a slab in our DFT code (64 atoms): 29 s on 16 vCPUs (AMD EPYC).", "rev-vdW-DF2 single point on a slab in our DFT code, with a search for lower electronic states, 3 runs (64 to 74 atoms): 16 to 321 s each on 16 vCPUs (AMD EPYC).", "r²SCAN+rVV10 single point on a slab in our DFT code, with a search for lower electronic states, 2 runs (64 to 74 atoms): 130 to 195 s each on 16 vCPUs (AMD EPYC).", "optB88-vdW single point on a slab in our DFT code, with a search for lower electronic states, 2 runs (64 to 74 atoms): 32 to 66 s each on 16 vCPUs (AMD EPYC).", "RPBE single point on a slab in our DFT code, with a search for lower electronic states, 2 runs (64 to 74 atoms): 24 to 60 s each on 16 vCPUs (AMD EPYC).", "searches for saddles and their ends with a learned potential, and not DFT (74 atoms): 16 s on one shared H100.", "rev-vdW-DF2 force constants of an adsorbate by finite differences in our DFT code, 2 runs (74 atoms): 457 to 604 s each on 16 vCPUs (AMD EPYC)."]}